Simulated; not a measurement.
{"formula": "CdZnO2", "space_group": "Pmn2_1", "property": "orbital make-up of the electronic states", "method": {"name": "r²SCAN, with Löwdin's projections of the states", "program": "our DFT code", "known_error": "In our tests on 61 crystals, our DFT code and VASP agreed within 0.05 eV on a centre and 1 point on a share nine times in ten, but another choice of orbitals often changes a share by 10 to 60% of itself, and typically moves a centre by 0.1 eV, or by 0.3 for an early metal's d and 0.7 for a metal's p."}, "notes": ["Our DFT code projects the states on free atoms' orbitals, made orthogonal by Löwdin's method, and our own script averages over energy, so counts and shares are approximate.", "A shell's centre is the mean energy of the middle 80% of its filled states, over all its element's atoms, and its marks are the means around their 10% and 90% points. Its count includes its share of the bonds, so a formally empty shell has one too.", "What a shell has below the lowest energy that is counted, as in the 2s bands of N, O and F, is left out, so its count can be short.", "In our tests against measurement (in arXiv:1505.05245 and arXiv:2007.11150), r²SCAN put the d states of Zn and Cd 1.6 to 3.2 eV too high.", "Energies are from the valence-band top, and states are counted down to −12 eV, or −17 for Cd 4d and Zn 3d. A shell may have gaps between its marks, so its centre is a mean and needn't be a level. Weight in a distant band can pull a mark far out, and the centre too.", "The shares of the highest filled and the lowest empty state are means over any states that are degenerate with them. Those within 0.3 eV can differ, since a flatter band nearby can outweigh that state.", "The remaining notes are on the crystal's structure and ground state.", "The gap of an oxide of Zn, Cd, In or tetravalent Sn in r²SCAN is often half the real one."], "caution": "Some of these results are doubtful; see the notes after them.", "values": {"filled_shells": {"Cd 4d": {"electrons_per_atom": 9.9, "centre_eV": -6.85, "lower_mark_eV": -7.3, "upper_mark_eV": -5.1}, "Zn 3d": {"electrons_per_atom": 9.9, "centre_eV": -4.52, "lower_mark_eV": -5.4, "upper_mark_eV": -2.2}, "O 2p": {"electrons_per_atom": 5.4, "centre_eV": -2.54, "lower_mark_eV": -5.9, "upper_mark_eV": -0.7}}, "shares_within_0.3_eV_of_the_valence_band_top_percent": {"O 2p": 79, "Zn 3d": 15, "Cd 4d": 5, "the rest": 2}, "shares_within_0.3_eV_of_the_conduction_band_bottom_percent": {"O 2p": 16, "Zn 3d": 1, "Cd 4d": 1, "the rest": 81}, "shares_of_the_highest_filled_state_percent": {"O 2p": 77, "Zn 3d": 16, "Cd 4d": 5, "the rest": 2}, "shares_of_the_lowest_empty_state_percent": {"O 2p": 3, "the rest": 96}}, "structure": {"cell": {"a": 3.366, "b": 6.925, "c": 4.734}, "sites": [["Cd", "2a", 0, 0.1399, 0], ["Zn", "2a", 0, 0.6143, 0.0076], ["O", "2a", 0, 0.3991, 0.7321], ["O", "2a", 0, 0.8571, 0.7968]], "relaxed_in": "r²SCAN", "starting_structure": "a calculated one from the Alexandria database"}, "ground_state": {"method": "r²SCAN", "program": "our DFT code", "energy_above_hull_meV_per_atom": 66, "magnetic_order": "none"}, "notes_on_the_results": {"notes": ["At the conduction-band bottom the band is so light that few k-points lie near it, so the shares within 0.3 eV of it may be off by 10 points.", "The rest of the states lies in shells that aren't named, such as most elements' outer s, or in no orbital, as between the atoms. At the conduction-band bottom it is so large that the named shells are a poor description. Most metals' empty p shells aren't projected on, so their neighbours' counts and shares take in part of that weight.", "The remaining notes are on the crystal's structure and ground state.", "Another structure of this formula, one from Alexandria in space group Pna2_1, lies 25 meV per atom below the crystal."]}, "run_times": {"this_property": ["Our DFT code, r²SCAN single point with density of states (8 atoms, 270 k-points, 1,632-point k-mesh for the density of states): 21 s on 16 vCPUs (AMD EPYC)."]}}